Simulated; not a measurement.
{"formula": "Ba2SiSe2S2", "space_group": "P2_1/m", "property": "relaxed structure and formation energy", "method": {"name": "r²SCAN+rVV10", "program": "dft", "known_error": "On compounds with a large volume per atom in our tests, it missed measured formation enthalpies by 0.06 eV per atom and volumes by 1.7% on average. Its competing phases and elements may have used any of our builds. Put on one zero, their energies agreed within 0.13 meV per atom in nine of ten, but about one magnetic run in fifty ended in another state."}, "notes": ["A learned potential took the relaxation's first steps, and DFT finished it. No distortion of lower symmetry was looked for, except any that an order of spins or orbitals brings, so the crystal may be unstable against one.", "The hull is built from a list of measured and predicted phases of these elements, in the same method. Most of those were relaxed by a learned potential and then loosely by DFT, which in a few left the potential's cell as it was.", "A label such as Ba1 counts that element's sites, in the structure's order.", "The formation energy is relative to bcc Ba, diamond Si, trigonal Se and orthorhombic S₈.", "Our list of phases has no other structure of this formula, so none was compared.", "The gap in r²SCAN+rVV10 is typically 20 to 30% too narrow, by our tests."], "values": {"formation_energy_eV_per_atom": -1.835, "energy_above_hull_meV_per_atom": 0, "cohesive_energy_eV_per_atom": 4.81, "band_gap_eV": 3.15, "gap_is_direct": false, "least_direct_gap_eV": 3.26, "density_g_per_cm3": 4.39, "volume_Å3_per_atom": 28.33, "magnetic_order": "none", "dimensions_of_bonding": 3, "is_polar": false, "nearest_neighbours_Å": {"Si–S": 2.11, "Si–Se": 2.28, "Ba–S": 3.19}, "neighbours": {"Ba1": "4 S (2 at 3.20 and 2 at 3.32 Å), 5 Se at 3.24 to 3.69 Å and 1 Si at 3.59 Å", "Ba2": "4 S (2 at 3.19 and 2 at 3.24 Å) and 4 Se (1 at 3.30, 1 at 3.49 and 2 at 3.52 Å)", "Si": "2 S at 2.11 Å and 2 Se at 2.28 Å [SiS₂Se₂ tetrahedron, angles 106 to 117°]", "Se1": "1 Si at 2.28 Å and 4 Ba (1 at 3.24, 1 at 3.30 and 2 at 3.52 Å)", "Se2": "1 Si at 2.28 Å and 5 Ba at 3.35 to 3.69 Å", "S": "1 Si at 2.11 Å and 4 Ba at 3.19 to 3.32 Å"}, "lowest_mixture_of_other_formulas": [{"formula": "Ba2SiSe4", "space_group": "P2_1/m", "share_of_atoms": 0.5, "formation_energy_eV_per_atom": -1.718, "structure_is_from": "the Materials Project"}, {"formula": "Ba2SiS4", "space_group": "P2_1/m", "share_of_atoms": 0.5, "formation_energy_eV_per_atom": -1.919, "structure_is_by_analogy": true}], "energy_above_that_mixture_meV_per_atom": -16}, "structure": {"cell": {"a": 6.851, "b": 6.801, "c": 9.001, "beta": 108.96}, "sites": [["Ba", "2e", 0.208, 0.25, 0.0418], ["Ba", "2e", 0.2745, 0.25, 0.5724], ["Si", "2e", 0.8013, 0.25, 0.2127], ["Se", "2e", 0.5938, 0.25, 0.3654], ["Se", "2e", 0.6426, 0.25, 0.9467], ["S", "4f", 0.0025, 0.502, 0.7304]], "relaxed_in": "r²SCAN+rVV10", "before_relaxation": {"source": "a calculated one from the Open Quantum Materials Database", "space_group": "P2_1/m", "cell": {"a": 7.033, "b": 6.871, "c": 9.066, "beta": 108.31}, "sites": [["Ba", "2e", 0.2143, 0.25, 0.0461], ["Ba", "2e", 0.2638, 0.25, 0.5654], ["Si", "2e", 0.7962, 0.25, 0.2091], ["Se", "2e", 0.5963, 0.25, 0.3673], ["Se", "2e", 0.6379, 0.25, 0.9457], ["S", "4f", 0.0112, 0.5036, 0.7357]]}}, "notes_on_the_results": {"notes": ["Through its 5 Se and 4 S, Ba1 shares faces with 4 Ba and 1 Si, edges with 4 Ba and 3 Si, and corners with 9 Ba. Through its 4 Se and 4 S, Ba2 shares faces with 2 Ba, edges with 6 Ba and 3 Si, and corners with 7 Ba and 2 Si. Through its 2 Se and 2 S, Si shares a face with 1 Ba, edges with 6 Ba, and corners with 2 Ba.", "The relaxed crystal is itself among the listed phases, one from OQMD.", "No moments survive from a start with parallel spins.", "The band gap is indirect, from Γ to a point near k = (0.5, 0.37, 0). The least direct gap lies at Γ. Here k is in the reciprocal axes of the conventional cell."]}, "run_times": {"relaxation_and_ground_state": ["The learned potential PET-MAD, first guess at the structure, which DFT may not use (14 atoms): 10 s on 4 vCPUs (Intel Xeon).", "r²SCAN+rVV10 single point, 2 runs (14 atoms): 14 s (24 k-points, spin-polarised) and 25 s (96 k-points) on 4 vCPUs.", "r²SCAN+rVV10 relaxation (14 atoms, 24 k-points, 6 steps): 22 s on 4 vCPUs (Intel Xeon 6975P-C).", "r²SCAN+rVV10 single point with band energies, 3 runs (14 atoms, 24 k-points): from 15 s (bands at 10 k-points) to 40 s (bands at 85 k-points) on 4 vCPUs (Intel Xeon), summing to 77 s.", "Together these used 9.9 vCPU-minutes."]}}